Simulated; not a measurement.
{"formula": "LuCuOS", "space_group": "P4/nmm", "property": "spin–orbit splittings at the band edges", "method": {"name": "r²SCAN with spin–orbit coupling", "program": "dft", "known_error": "In our tests on 11 semiconductors with no atom heavier than tellurium, r²SCAN's split-off energies were typically 5% under the measured ones (in Carrier and Wei, arXiv:cond-mat/0403409), while its gaps are usually too narrow, and its spin splittings have had only one test against measurement (Sakano et al., arXiv:1205.3005)."}, "notes": ["The bands, and so the gap, were made self-consistent with spin–orbit coupling, with no atom moved.", "The crystal has an inversion, which with time reversal keeps every level twofold, so no band's spins are split.", "r²SCAN puts lutetium's filled 4f level too high, so it may form the valence top here or mix into it, where a real crystal's doesn't.", "The remaining notes are on the crystal's structure and ground state.", "r²SCAN puts Cu's and Ag's filled d levels too high, so such a compound's gap is typically 0.6 to 1.1 eV too narrow, and can close."], "values": {"r²SCAN_gap_without_the_coupling_eV": 1.75, "r²SCAN_gap_with_the_coupling_eV": 1.73, "valence_top_at": "Γ", "conduction_bottom_at": "Γ", "valence_spin_splitting_meV": 0, "valence_spin_splitting_coefficient_α_eV_Å": 0, "conduction_spin_splitting_meV": 0, "conduction_spin_splitting_coefficient_α_eV_Å": 0}, "structure": {"origin_choice": 2, "cell": {"a": 3.743, "c": 8.31}, "sites": [["Lu", "2c", 0.25, 0.25, 0.3662], ["Cu", "2a", 0.75, 0.25, 0], ["O", "2b", 0.75, 0.25, 0.5], ["S", "2c", 0.25, 0.25, 0.8208]], "relaxed_in": "r²SCAN", "starting_structure": "a calculated one from the Open Quantum Materials Database"}, "ground_state": {"method": "r²SCAN", "program": "dft", "energy_above_hull_meV_per_atom": 61, "magnetic_order": "none"}, "notes_on_the_results": {"notes": ["Without the coupling, neither edge is a threefold level that lies clear of the other bands, so no split-off energy is given."]}, "run_times": {"this_property": ["r²SCAN+SOC single point with band energies (8 atoms, 72 k-points, with a search for the band edges over many further k-points): 7 s on 16 vCPUs (Intel Xeon)."]}}